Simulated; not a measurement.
{"formula": "Lu2Zr2O7", "space_group": "C2/m", "property": "spin–orbit splittings at the band edges", "method": {"name": "r²SCAN with spin–orbit coupling", "program": "dft", "known_error": "In our tests on 11 semiconductors with no atom heavier than tellurium, r²SCAN's split-off energies were typically 5% under the measured ones (in Carrier and Wei, arXiv:cond-mat/0403409), while its gaps are usually too narrow, and its spin splittings have had only one test against measurement (Sakano et al., arXiv:1205.3005)."}, "notes": ["The bands, and so the gap, were made self-consistent with spin–orbit coupling, with no atom moved.", "The crystal has an inversion, which with time reversal keeps every level twofold, so no band's spins are split.", "r²SCAN puts lutetium's filled 4f level too high, so it may form the valence top here or mix into it, where a real crystal's doesn't.", "Coordinates of k are in the reciprocal axes of the conventional cell.", "The remaining notes are on the crystal's structure and ground state.", "The gap in r²SCAN is typically 20 to 30% too narrow, by our tests."], "values": {"r²SCAN_gap_without_the_coupling_eV": 4.64, "r²SCAN_gap_with_the_coupling_eV": 4.53, "valence_top_at": "zone-boundary point k = (0, 1, 0.5)", "conduction_bottom_at": "Γ", "valence_spin_splitting_meV": 0, "valence_spin_splitting_coefficient_α_eV_Å": 0, "conduction_spin_splitting_meV": 0, "conduction_spin_splitting_coefficient_α_eV_Å": 0}, "structure": {"cell": {"a": 6.856, "b": 9.274, "c": 5.538, "beta": 100}, "sites": [["Lu", "4g", 0, 0.3102, 0], ["Zr", "4i", 0.2572, 0, 0.3993], ["O", "2c", 0, 0, 0.5], ["O", "4i", 0.4422, 0, 0.7356], ["O", "8j", 0.2323, 0.1775, 0.1991]], "relaxed_in": "r²SCAN", "starting_structure": "a calculated one from the Alexandria database"}, "ground_state": {"method": "r²SCAN", "program": "dft", "energy_above_hull_meV_per_atom": 133, "magnetic_order": "none"}, "notes_on_the_results": {"notes": ["Without the coupling, neither edge is a threefold level that lies clear of the other bands, so no split-off energy is given.", "The remaining notes are on the crystal's structure and ground state.", "Another structure of this formula, one built by analogy with a form of Gd₂Zr₂O₇, in space group Fd-3m, lies 26 meV per atom below the crystal."]}, "run_times": {"this_property": ["r²SCAN+SOC single point with band energies (11 atoms, 60 k-points, with a search for the band edges over many further k-points): 13 s on 16 vCPUs (AMD EPYC)."]}}